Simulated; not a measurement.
{"formula": "K4Np3PuS8", "space_group": "R-3m", "property": "magnetic ground state among collinear orders", "method": {"name": "r²SCAN+rVV10", "program": "dft", "known_error": "On compounds of Ce, Yb and the actinides in our tests, it told rightly whether a magnet has a net moment or is an antiferromagnet in 29 of 41, and gave moments to 30 of 43 that have no magnetic order."}, "notes": ["The moments are spins alone, and a site's is that within a sphere whose radius is about 0.4 of its atom's shortest bond.", "A label such as S2 counts that element's sites, in the structure's order.", "The values with spin–orbit coupling rest on a further run, with no atom moved and the spins started along c. All the others leave it out. A small change in an actinide's spin doesn't show that the coupling matters little.", "A partly filled 5f shell has several states in r²SCAN, and a calculation can end in one that is up to 0.1 eV per atom above the lowest, with another gap and another ranking of the magnetic orders.", "The moments on neptunium and plutonium are the spins alone, without the orbital moment, which opposes the spin and is usually as large or larger. The real moments on neptunium and plutonium, and their order, may be quite different, or they may vanish. With five 5f electrons plutonium's real moment is about 1 μB at most, and with six it is zero, so a larger spin here doesn't mean a larger real moment.", "r²SCAN puts the filled 5f levels of neptunium and plutonium too high and the empty ones too low, so the real gap may be much wider than r²SCAN's."], "caution": "Some of these results are doubtful; see the notes after them.", "values": {"magnetic_order": "ferromagnetic", "kind_of_order_is_decided_in_this_method": false, "net_moment_μB_per_formula_unit": 17.0, "magnetisation_T": 0.46, "site_moments_μB": {"Np": 3.65, "Pu": 4.8, "S2": -0.05}, "with_spin_orbit": {"sizes_of_spin_moments_μB": {"Np": 3.5, "Pu": 4.62}, "net_spin_moment_μB_per_formula_unit": 16.48}, "without_it_on_the_same_k_points": {"sizes_of_spin_moments_μB": {"Np": 3.65, "Pu": 4.8}, "net_spin_moment_μB_per_formula_unit": 17.0}, "list_of_orders_from_another_structure_or_filling": [{"order": "spins opposed in 2/3 of the Np–Np pairs at 4.15 Å, 2/3 of the Np–Pu pairs at 4.15 Å and 1/3 of the Np–Np pairs at 7.63 Å", "energy_meV_per_magnetic_atom": -22}, {"order": "spins opposed in 2/3 of the Np–Np pairs at 4.15 Å, 1/3 of the Np–Pu pairs at 4.15 Å and 2/3 of the Np–Np pairs at 7.63 Å", "energy_meV_per_magnetic_atom": -18.6}, {"order": "spins opposed in 2/3 of the Np–Np pairs at 4.15 Å, 2/3 of the Np–Pu pairs at 4.15 Å and 2/3 of the Np–Np pairs at 7.63 Å", "energy_meV_per_magnetic_atom": -10.1}, {"order": "parallel spins", "energy_meV_per_magnetic_atom": 0}, {"order": "Np opposed to Pu (spins opposed in none of the Np–Np pairs at 4.15 Å, all of the Np–Pu pairs at 4.15 Å and none of the Np–Np pairs at 7.63 Å)", "energy_meV_per_magnetic_atom": 41}]}, "structure": {"cell": {"a": 8.288, "c": 21.755}, "sites": [["K", "3a", 0, 0, 0], ["K", "9e", 0.5, 0, 0], ["Np", "9d", 0.5, 0, 0.5], ["Pu", "3b", 0, 0, 0.5], ["S", "6c", 0, 0, 0.2363], ["S", "18h", 0.1667, 0.8333, 0.0976]], "relaxed_in": "r²SCAN+rVV10", "starting_structure": "a calculated one from the Alexandria database"}, "ground_state": {"method": "r²SCAN+rVV10", "program": "dft", "energy_above_hull_meV_per_atom": 0}, "notes_on_the_results": {"notes": ["By their coarse meshes of k-points, the list's energies can be several meV off.", "The magnetic order is undecided, since an order that lay near or below parallel spins in rougher runs has no final run on this structure. The values are for the lowest that has one.", "This is the lowest state found from eight collinear starts. The list's distances and energies, per Np or Pu atom, are from rougher runs with fewer k-points, on the structure to which parallel spins first relaxed. With the two compared states relaxed and with the full k-points, the best other state (spins opposed in 2/3 of the Np–Np pairs at 4.15 Å, 1/3 of Np–Pu at 4.15 Å and 2/3 of Np–Np at 7.63 Å) lies 8.7 meV per Np or Pu atom higher. The list leaves out further states, from +5.4 up. In the list, the states at 0 and +41 are metals.", "Parallel spins gain 48 meV per Np or Pu atom by a distortion that changes the crystal's symmetry, to which an opposed order led. Much of that gain may come from another filling of the f orbitals, and not from the atoms' moves.", "Another order, which lay 22 meV per Np or Pu atom below parallel spins in the rougher runs, has no final run on this state's structure. So their lead may be smaller.", "The list is from before parallel spins gained 48 meV per Np or Pu atom, so its differences hold much of that gain, and aren't couplings of the spins."]}}